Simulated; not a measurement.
{"material": "amorphous Si₆₄N₃₁H₅ at 2.608 g/cm³", "nominal_atomic_percent": {"H": 5.0, "N": 31.0, "Si": 64.0}, "how_its_cells_were_made": "Learned potentials (NEPs) cooled 6 melts of about 106 atoms (starting temperature 3300 to 3700 K) at 7.2 to 32 K/ps, at the stated density. Of several coolings of each, the amorphous one of lowest energy was annealed by the learned potential PET-MAD. The amorphous ones were 6 from NEP89. VASP, in r²SCAN+rVV10 without spin, then relaxed each glass's atoms at 0 K. Springs hindered gas molecules from forming while it was hot. The density is an input. So fast a quench leaves far more dangling bonds than a real film has, and the composition may really crystallise or unmix.", "cell": "Number 2 of 6. One cell's values scatter about the glass's.", "atoms_in_the_cell": {"H": 5, "N": 33, "Si": 68}, "structure": {"method": "A learned potential's quench, last relaxed in r²SCAN+rVV10 by our DFT code.", "cubic_cell_side_angstrom": 11.481, "positions_angstrom": {"H": [[5.54, 1.69, 7.65], [5.43, 7.25, 3.96], [5.93, 0.54, 10.29], [11.15, 0.4, 2.94], [10.82, 6.66, 6.81]], "N": [[11.4, 7.19, 3.44], [4.83, 10.14, 1.18], [5.98, 3.35, 5.14], [7.95, 7.53, 3.49], [11.13, 4.58, 10.08], [1.49, 2.77, 8.73], [1.66, 5.0, 6.64], [6.45, 0.51, 2.12], [7.82, 9.68, 1.34], [4.28, 5.58, 2.06], [3.4, 2.91, 6.58], [7.68, 2.75, 2.74], [0.54, 2.62, 6.16], [7.41, 3.4, 7.61], [9.5, 3.56, 0.86], [5.82, 7.31, 1.31], [6.96, 4.54, 0.69], [9.32, 5.2, 2.95], [0.13, 5.12, 1.42], [6.32, 9.74, 3.79], [10.08, 2.53, 8.38], [7.1, 6.01, 8.35], [5.02, 5.09, 6.94], [6.71, 7.83, 6.06], [8.05, 2.49, 10.32], [0.42, 4.59, 4.14], [4.85, 3.0, 2.57], [3.32, 4.54, 4.44], [8.97, 0.8, 0.92], [7.99, 5.39, 5.6], [6.78, 5.08, 3.12], [7.87, 0.59, 8.36], [11.04, 1.96, 10.87]], "Si": [[8.64, 10.74, 0.12], [8.95, 6.74, 11.39], [2.26, 5.93, 11.13], [4.2, 9.38, 11.18], [9.4, 2.14, 11.43], [5.37, 1.72, 1.41], [6.26, 3.43, 3.46], [10.67, 8.61, 2.66], [4.27, 5.77, 10.12], [10.39, 4.88, 0.17], [4.21, 6.39, 7.85], [1.8, 3.32, 7.07], [6.32, 10.27, 2.08], [8.04, 1.1, 2.36], [8.34, 2.28, 8.61], [8.29, 4.16, 1.91], [7.57, 3.68, 5.92], [4.12, 7.33, 2.07], [4.28, 0.03, 5.5], [3.78, 0.05, 1.61], [10.39, 7.66, 9.8], [0.78, 1.4, 2.98], [0.99, 10.38, 5.21], [4.82, 3.54, 9.83], [10.29, 10.05, 4.43], [0.57, 6.04, 9.64], [0.84, 2.01, 0.66], [2.73, 11.32, 3.71], [3.7, 9.33, 6.05], [6.17, 4.51, 8.17], [11.45, 2.95, 4.54], [3.2, 8.8, 3.73], [1.34, 7.55, 4.41], [1.02, 10.12, 8.94], [4.11, 1.49, 7.27], [11.03, 5.53, 2.99], [1.65, 4.22, 1.14], [10.79, 9.76, 10.61], [7.74, 10.66, 7.21], [9.27, 2.3, 5.16], [8.72, 0.27, 4.31], [7.16, 11.29, 9.8], [6.58, 11.02, 5.05], [10.67, 1.81, 6.92], [8.55, 8.14, 1.88], [6.57, 3.07, 11.23], [5.96, 5.59, 1.66], [3.54, 4.19, 2.73], [0.64, 9.45, 1.03], [6.56, 8.13, 4.34], [8.09, 5.87, 3.92], [5.39, 8.27, 7.17], [2.44, 8.04, 0.53], [3.01, 1.88, 9.28], [1.86, 6.37, 7.67], [9.8, 7.51, 7.51], [9.76, 9.64, 6.65], [1.81, 11.42, 0.5], [5.56, 7.46, 11.04], [11.46, 11.15, 7.18], [6.78, 9.24, 8.79], [7.76, 6.62, 6.82], [7.38, 7.12, 9.69], [1.8, 5.28, 4.94], [1.61, 8.69, 6.98], [2.89, 11.05, 10.0], [11.36, 2.96, 9.49], [4.43, 4.01, 5.73]]}}, "density": {"method": "It's an input.", "g_per_cm3": 2.61}, "pressure": {"method": "The static pressure at that density, in r²SCAN+rVV10 by our DFT code.", "known_error": "It was within 1.5 GPa of VASP's in 19 films. It depends on the quench, and isn't a prediction of a deposited film's stress.", "gpa": 0.3}, "thermal_conductivity": {"method": "Calculated by the harmonic theory of Allen and Feldman, in r²SCAN+rVV10 without spin, by our plane-wave PAW DFT code. That relaxed the cell's atoms again at its volume, to 0.003 eV/Å, and found its force constants by perturbation theory, at 500 eV and the k-point (¼, ¼, ¼). They were interpolated to 4×4×4 wavevectors. The long-ranged forces of the Born charges are left out in this cell, where the filled and empty levels at that k-point, which may be a defect's, lie within 0.5 eV, and the levels there are smeared by 0.05 eV. A mode's diffusivity sums its couplings to the others by the heat flux, and we gave that sum's delta function a Gaussian's standard deviation of 1.4 meV, which is four spacings of the lower half of the modes. The modes have Bose–Einstein statistics, and the structure is frozen at every temperature. Anharmonicity, the long free paths of sound waves, any electrons' heat and a film's interfaces are left out.", "known_error": "It failed its check, and can read far too low. For 17 films of silicon nitride, silicon and carbon at room temperature, it gave a median 0.7 of the measured value, and 0.4 to 1.0 for eight in ten. It told them apart no better than one constant does. Hydrogenated silicon came out at a third of the measured value, and a bulk diamond-like carbon at under a tenth. Three carbon films read 0.8 to 1.5 at room temperature, and 0.4 to 0.9 at 100 K.", "cautions": ["Some of these results are doubtful; see the notes after them."], "at_300_k_w_per_m_k": 0.908, "along_x_y_and_z_at_300_k_w_per_m_k": [0.882, 0.898, 0.945], "by_temperature_w_per_m_k": {"100 K": 0.443, "150 K": 0.641, "200 K": 0.769, "250 K": 0.852, "300 K": 0.908, "400 K": 0.975, "500 K": 1.01, "600 K": 1.03}, "notes_on_the_results": {"cautions": ["In this cell, halving or doubling the Gaussian changes the value at 100 K by 16%."]}}, "run_times": ["r²SCAN+rVV10 relaxation, perturbation theory and Allen–Feldman sums in our DFT code (106 atoms): 664 s on 16 vCPUs (AMD EPYC)."]}